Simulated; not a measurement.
{"formula": "C13H13ClN2O3", "space_group": "P2_1", "property": "band gap", "method": {"name": "HSE06, without phonons or spin–orbit coupling, but for the values that name the coupling", "program": "dft", "known_error": ""}, "notes": ["HSE06's band edges were sought on its k-mesh, at points where the ground state's bands lie at or near their edges, and where its own levels pointed to a narrower gap. So a place that symmetry doesn't fix is usually taken from those bands, and is only rough.", "Coordinates of k are in the reciprocal axes of the conventional cell."], "structure": {"cell": {"a": 8.833, "b": 5.685, "c": 12.327, "beta": 87.14}, "sites": [["C", "2a", -0.0034, 0.0132, 0.2067], ["C", "2a", 0.0367, 0.8509, 0.1269], ["C", "2a", 0.0611, 1, 0.3074], ["C", "2a", 0.1423, 0.6748, 0.1466], ["C", "2a", 0.1651, 0.8272, 0.3286], ["C", "2a", 0.207, 0.6622, 0.2486], ["C", "2a", 0.2683, 0.1129, 0.7204], ["C", "2a", 0.2918, 0.9864, 0.9165], ["C", "2a", 0.2996, 0.2627, 0.6354], ["C", "2a", 0.3173, 0.4738, 0.2726], ["C", "2a", 0.3288, 0.1474, 0.8232], ["C", "2a", 0.3957, 0.4577, 0.6499], ["C", "2a", 0.4217, 0.3375, 0.833], ["H", "2a", -0.0156, 0.8582, 0.0494], ["H", "2a", 0.0863, 0.6477, 0.809], ["H", "2a", 0.1702, 0.9531, 0.9247], ["H", "2a", 0.2145, 0.8156, 0.407], ["H", "2a", 0.1926, 0.9658, 0.7084], ["H", "2a", 0.251, 0.239, 0.5572], ["H", "2a", 0.253, 0.4101, 0.1017], ["H", "2a", 0.3481, 0.8162, 0.9058], ["H", "2a", 0.3254, 0.062, 0.9931], ["H", "2a", 0.3962, 0.5893, 0.4966], ["H", "2a", 0.475, 0.3814, 0.9076], ["H", "2a", 0.4711, 0.1248, 0.2374], ["H", "2a", 0.5029, 0.7506, 0.591], ["O", "2a", 0.1795, 0.5198, 0.0674], ["O", "2a", 0.3519, 0.3271, 0.1963], ["O", "2a", 0.3712, 0.4652, 0.3644], ["N", "2a", 0.4315, 0.6151, 0.5732], ["N", "2a", 0.4533, 0.4857, 0.749], ["Cl", "2a", 0.0071, 0.2013, 0.4088]], "relaxed_in": "r²SCAN+rVV10", "starting_structure": "a measured one from the Crystallography Open Database"}, "values": {"band_gap_eV": 3.65, "gap_type": "indirect", "valence_top_at": "Γ", "conduction_bottom_at": "zone-boundary point k = (0, 0.5, 0.5)", "least_direct_gap_eV": 3.74, "least_direct_gap_at": "near k = (0.01, 0.37, 0.01)", "band_gap_with_spin_orbit_eV": 3.65}, "ground_state": {"method": "r²SCAN+rVV10", "program": "dft", "energy_above_hull_meV_per_atom": 201, "band_gap_eV": 2.83, "magnetic_order": "none"}, "notes_on_the_results": {"notes": ["Spin–orbit coupling doesn't change the gap in r²SCAN on this structure, and so is taken not to change HSE06's.", "The remaining notes are on the crystal's structure and ground state.", "Its volume ends 6% smaller than in the measured structure from which it began. The calculation leaves out thermal and zero-point expansion."]}, "run_times": {"this_property": ["HSE06 single point with band energies (64 atoms, 18 k-points, bands at 7 k-points): 49 s on 32 vCPUs (Intel Xeon).", "r²SCAN single point, 2 runs (64 atoms): 5 s (18 k-points) and 38 s (72 k-points) on 16 vCPUs.", "r²SCAN single point with band energies, 3 runs (64 atoms, 18 k-points): from 17 s (bands at 55 k-points) to 37 s (bands at 37 k-points) on 16 vCPUs, summing to 81 s.", "r²SCAN+SOC single point with band energies (64 atoms, 18 k-points, with a search for the band edges over many further k-points): 82 s on 16 vCPUs (AMD EPYC).", "Together these used 81 vCPU-minutes.", "Of these, the runs added for a study of the band edges with spin–orbit coupling (methods run: r²SCAN, r²SCAN+SOC) used 55 vCPU-minutes.", "A calculation may also rest on runs that weren't added for it."]}}